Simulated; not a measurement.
{"formula": "Ba6Sb2AsTe", "space_group": "P2_1/c", "property": "relaxed structure and formation energy", "method": {"name": "r²SCAN+rVV10", "program": "dft"}, "notes": ["A learned potential took the relaxation's first steps, and DFT finished it. No distortion of lower symmetry was looked for, except any that an order of spins or orbitals brings, so the crystal may be unstable against one.", "The values with spin–orbit coupling rest on a further run, with no atom moved and the spins started along c. All the others leave it out.", "The hull is built from a list of measured and predicted phases of these elements, in the same method. Most of those were relaxed by a learned potential and then loosely by DFT, which in a few left the potential's cell as it was.", "A label such as Ba1 counts that element's sites, in the structure's order.", "Our list of phases has no other structure of this formula, so none was compared."], "caution": "Some of these results are doubtful; see the notes after them.", "values": {"formation_energy_eV_per_atom": -1.343, "energy_above_hull_meV_per_atom": 108, "cohesive_energy_eV_per_atom": 3.79, "band_gap_eV": 0.0, "states_at_fermi_level_per_eV_per_atom": 0.27, "unenhanced_sommerfeld_coefficient_mJ_per_K2_per_mol_of_atoms": 0.64, "density_g_per_cm3": 4.68, "volume_Å3_per_atom": 45.03, "magnetic_order": "ferromagnetic", "kind_of_order_is_decided_in_this_method": false, "net_moment_μB_per_formula_unit": 0.99, "formation_energy_with_spin_orbit_eV_per_atom": -1.344, "band_gap_with_spin_orbit_eV": 0.0, "states_at_fermi_level_with_spin_orbit_per_eV_per_atom": 0.28, "dimensions_of_bonding": 3, "is_polar": false, "nearest_neighbours_Å": {"Ba–As": 3.18, "Ba–Te": 3.39, "Ba–Sb": 3.51}, "neighbours": {"Ba1": "1 As at 3.18 Å, 1 Te at 3.39 Å and 2 Sb at 3.51 and 3.54 Å [BaAsTeSb₂, with angles of 87 to 143°]", "Ba2": "1 As at 3.24 Å, 1 Te at 3.39 Å, 3 Sb (1 at 3.58, 1 at 3.71 and 1 at 4.32 Å) and 1 Ba at 4.21 Å", "Ba3": "1 As at 3.19 Å, 1 Te at 3.45 Å, 3 Sb (1 at 3.52, 1 at 3.67 and 1 at 4.33 Å) and 1 Ba at 4.21 Å", "Sb": "8 Ba (6 at 3.51 to 3.71 and 2 at 4.32 to 4.33 Å)", "As": "6 Ba (2 at 3.18, 2 at 3.19 and 2 at 3.24 Å) [AsBa₆ octahedron, angles 85 to 95°]", "Te": "6 Ba (4 at 3.39 and 2 at 3.45 Å) [TeBa₆ octahedron, angles 85 to 95°]"}, "lowest_mixture_of_other_formulas": [{"formula": "Ba4Sb2Te", "space_group": "I-42d", "share_of_atoms": 0.7, "formation_energy_eV_per_atom": -1.582, "structure_is_from": "our own calculations"}, {"formula": "Ba5As3", "space_group": "P6_3/mcm", "share_of_atoms": 0.267, "formation_energy_eV_per_atom": -1.288, "structure_is_from": "the Materials Project"}, {"formula": "Ba", "share_of_atoms": 0.033}], "energy_above_that_mixture_meV_per_atom": 108}, "structure": {"cell": {"a": 8.199, "b": 9.239, "c": 14.372, "beta": 124.17}, "sites": [["Ba", "4e", 0.0871, 0.0647, 0.2414], ["Ba", "4e", 0.2399, 0.6966, 0.0735], ["Ba", "4e", 0.389, 0.1768, 0.0733], ["Sb", "4e", 0.2934, 0.0996, 0.7487], ["As", "2a", 0, 0, 0], ["Te", "2d", 0.5, 0, 0.5]], "relaxed_in": "r²SCAN+rVV10", "before_relaxation": {"source": "a calculated one from the Alexandria database", "space_group": "P2_1/c", "cell": {"a": 8.269, "b": 9.276, "c": 14.664, "beta": 124.11}, "sites": [["Ba", "4e", 0.088, 0.0628, 0.2409], ["Ba", "4e", 0.2431, 0.697, 0.0747], ["Ba", "4e", 0.3896, 0.178, 0.0759], ["Sb", "4e", 0.2925, 0.0988, 0.7478], ["As", "2a", 0, 0, 0], ["Te", "2d", 0.5, 0, 0.5]]}}, "notes_on_the_results": {"notes": ["The states at the Fermi level are averaged over about 0.1 eV. Its bands overlap so little that this average may be what gives it most of them, so they and the Sommerfeld coefficient are only rough.", "The formation energy is relative to bcc Ba, rhombohedral Sb, grey As and trigonal Te.", "The magnetic order is undecided, since a rougher run with opposed spins, which are slight within the atomic spheres, ended near or below parallel spins and wasn't followed up. DFT often gives a metal weak moments that the real one lacks, so this one's may not be real.", "It has no gap, as the valence and conduction bands overlap, by at least 0.18 eV.", "With spin–orbit coupling it has no gap, as the valence and conduction bands, of both spins together, overlap by at least 0.06 eV. Without it there is none, as they overlap by at least 0.06 eV. The two overlaps come from different k-points, so a change in them needn't all be the coupling's."], "on_the_method": {"known_error": "On compounds with a large volume per atom in our tests, it missed measured formation enthalpies by 0.06 eV per atom and volumes by 1.7% on average. Its competing phases and elements may have used any of our builds. Put on one zero, their energies agreed within 0.13 meV per atom in nine of ten, but about one magnetic run in fifty ended in another state."}}, "run_times": {"relaxation_and_ground_state": ["The learned potential PET-MAD, first guess at the structure, which DFT may not use (20 atoms): 16 s on 4 vCPUs (AMD EPYC).", "r²SCAN+rVV10 single point, 9 runs (20 atoms): from 16 s (60 k-points, light settings) to 3.2 min (60 k-points, spin-polarised, light settings) on 16 vCPUs, summing to 10 min.", "r²SCAN+rVV10 relaxation, 5 runs (20 atoms): from 18 s (96 k-points, 2 steps) to 2.9 min (54 k-points, spin-polarised, 6 steps) on 16 vCPUs, summing to 7.3 min.", "r²SCAN+rVV10 single point with band energies, 4 runs (20 atoms, 96 k-points, spin-polarised): from 1.8 min (bands at 20 k-points) to 2.3 min (bands at 15 k-points) on 16 vCPUs (Intel Xeon), summing to 8.2 min.", "r²SCAN+rVV10 single point with density of states (20 atoms, 24 k-points, 192-point k-mesh for the density of states, spin-polarised): 66 s on 16 vCPUs (Intel Xeon).", "r²SCAN+rVV10+SOC single point with density of states (20 atoms, 24 k-points, 192-point k-mesh for the density of states): 2.8 min on 16 vCPUs (Intel Xeon).", "r²SCAN+rVV10+SOC single point with band energies (20 atoms, 24 k-points, bands at 19 k-points): 2.1 min on 16 vCPUs (Intel Xeon).", "Together these used 8.4 vCPU-hours."]}}